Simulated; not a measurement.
{"formula": "Sr3P2", "space_group": "Ia-3", "property": "lattice thermal conductivity", "of": {"temperature_K": 300}, "method": {"name": "the phonons' Boltzmann equation with three-phonon, four-phonon and isotope scattering, and wave-like tunnelling between branches, on forces from r²SCAN+rVV10", "program": "The DFT code, phono3py 4.13 and FourPhonon 1.3, with our own scripts for the force constants and the isotopes' scattering", "known_error": "In our test of r²SCAN near 300 K on 44 crystals that are bonded in three dimensions, it lay typically 13% above single crystals' measured values and 50% above polycrystals', and one in ten was off by a factor of 2. Our tests used an earlier version of our scripts."}, "notes": ["The conductivity is a mean over directions, for the perfect lattice as it is at 0 K, whether or not that survives to this temperature.", "The force constants were fitted to the forces in 36 randomly displaced supercells, with Born charges found by perturbation theory with r²SCAN.", "The strongest bonds set the cubic forces' share, which says little of a loosely held atom.", "The carriers' medians are weighted by the heat that each mode carries, and that of the free path needn't be the product of the other two. These medians follow whichever modes still carry the heat, so more scattering can raise them.", "Branches are counted from the lowest at each wavevector.", "The phonons' mesh has 125 wavevectors, and a listed mode's share of the heat is that of all its equivalent wavevectors together. The modes nearest Γ also stand for the longer waves that the mesh misses, so their shares, and those of the lowest frequencies, depend on the mesh.", "Tunnelling between branches is in the conductivity, and is left out of the shares of the heat and of the medians.", "An element's sites are numbered in the order in which the structure lists them.", "Wavevectors q are in the reciprocal axes of the conventional cell.", "The remaining notes are on the crystal's structure and ground state.", "The gap in r²SCAN+rVV10 is typically 20 to 30% too narrow, by our tests."], "caution": "The crystal's structure or ground state is in some doubt; see the notes after the results.", "structure": {"cell": {"a": 14.187}, "sites": [["Sr", "48e", 0.0967, 0.1392, 0.6321], ["P", "8a", 0, 0, 0], ["P", "24d", 0.287, 0, 0.25]], "relaxed_in": "r²SCAN+rVV10", "starting_structure": "a guess, made by putting other elements into another crystal's structure, and relaxing or resizing it with learned potentials"}, "values": {"conductivity_W_per_m_K": 3.0, "isotopically_pure_conductivity_W_per_m_K": 3.0, "conductivity_in_100_nm_grains_W_per_m_K": 1.7, "frequency_below_which_heat_is_carried_in_100_nm_grains_cm-1": {"50%": 46, "90%": 90}, "percent_of_heat_by_the_lowest_three_branches_in_100_nm_grains": 47, "lattice_thermal_diffusivity_mm2_per_s": 2.7, "isochoric_heat_capacity_MJ_per_m3_K": 1.1, "heat_carriers": {"median_free_path_nm": 81, "median_speed_km_per_s": 2.0, "median_lifetime_ps": 31, "percent_of_heat_capacity_that_carries_half_the_heat": 0.63}, "frequency_below_which_heat_is_carried_cm-1": {"50%": 28, "90%": 75}, "percent_of_heat_by_frequency_cm-1": {"0 to 20": 20, "20 to 30": 31, "30 to 40": 14, "40 to 50": 7, "50 to 60": 9, "60 to 70": 6, "70 to 80": 5, "80 to 90": 2, "90 to 100": 1, "over 100": 5}, "percent_of_heat_by_branch": {"1": 25, "2": 19, "3": 22, "4": 3, "5": 2, "6": 1, "7 to 120": 27}, "modes_that_carry_the_most_heat": [{"branch": 3, "at": "q = (1/5, 1/5, 0)", "equivalent_wavevectors": 12, "frequency_cm-1": 28, "speed_km_per_s": 4.1, "lifetime_ps": 50, "percent_of_heat": 15.4}, {"branch": 1, "at": "q = (1/5, 1/5, 0)", "equivalent_wavevectors": 12, "frequency_cm-1": 13, "speed_km_per_s": 2.0, "lifetime_ps": 170, "percent_of_heat": 12.1}, {"branch": 2, "at": "q = (1/5, 1/5, 0)", "equivalent_wavevectors": 12, "frequency_cm-1": 16, "speed_km_per_s": 2.4, "lifetime_ps": 78, "percent_of_heat": 8.2}, {"branch": 1, "at": "q = (2/5, 1/5, 1/5)", "equivalent_wavevectors": 24, "frequency_cm-1": 24, "speed_km_per_s": 2.2, "lifetime_ps": 47, "percent_of_heat": 5.8}, {"branch": 2, "at": "q = (2/5, 1/5, 1/5)", "equivalent_wavevectors": 24, "frequency_cm-1": 25, "speed_km_per_s": 2.0, "lifetime_ps": 37, "percent_of_heat": 4.1}, {"branch": 3, "at": "q = (2/5, 0, 0)", "equivalent_wavevectors": 6, "frequency_cm-1": 38, "speed_km_per_s": 4.0, "lifetime_ps": 28, "percent_of_heat": 3.4}, {"branch": 1, "at": "q = (2/5, 2/5, 0)", "equivalent_wavevectors": 12, "frequency_cm-1": 26, "speed_km_per_s": 1.9, "lifetime_ps": 50, "percent_of_heat": 2.3}, {"branch": 1, "at": "q = (2/5, 0, 0)", "equivalent_wavevectors": 6, "frequency_cm-1": 21, "speed_km_per_s": 2.2, "lifetime_ps": 44, "percent_of_heat": 1.6}], "heat_capacity_weighted_anharmonic_linewidth_percent_of_frequency": 1.3, "cubic_forces_at_classical_thermal_displacements_percent_of_harmonic": 19, "four_phonon_percent_of_heat_carrying_phonons_scattering": 3, "tunnelling_percent_of_conductivity": 9}, "ground_state": {"method": "r²SCAN+rVV10", "program": "dft", "energy_above_hull_meV_per_atom": 28, "magnetic_order": "none"}, "notes_on_the_results": {"notes": ["The isotopes' scattering is by Tamura's formula, with each atom's density of modes from our own sum over 8,333 wavevectors, in place of phono3py's widths. The Boltzmann equation's time includes two further solutions that were made as checks.", "The conductivity may not be converged, since in the relaxation-time approximation it changes by 11% between a coarser mesh of phonons and this one.", "The conductivity would be 3% higher without four-phonon scattering, and unchanged in the relaxation-time approximation.", "Our own correction for the longest sound waves, which phono3py's mesh samples poorly, gives 17% of the conductivity.", "The grains' walls are taken to scatter every phonon. The conductivity in grains includes 0.26 W/(m K) of tunnelling, which was calculated again with the walls' scattering added to the modes' widths.", "Tunnelling isn't calculated again for the mean values without four-phonon scattering and with one isotope of each element, but is held at 0.25 W/(m K).", "By the fitted force constants, the lowest optical mode at Γ is 56 cm⁻¹, with 75% of its kinetic energy on Sr and 25% on P (16% on P1); and the lowest mode of the waves that double the cell, at N, is 33 cm⁻¹, moving the atoms mostly across the wavevector, with 81% of its kinetic energy on Sr and 19% on P (14% on P2). Under 40 cm⁻¹ the fit can be off by tens of cm⁻¹, and can hide a weak instability. A mode can be low because its atoms are heavy, so these shares needn't show which atom is held most loosely.", "A separate calculation of its harmonic spectrum, by frozen waves, found no imaginary mode at its own wavevectors.", "The remaining notes are on the crystal's structure and ground state.", "The crystal lies 28 meV per atom above another structure of this formula, one from the Materials Project in space group I-42d."]}, "run_times": {"this_property": ["Drawing of randomly displaced supercells: 2 s on 4 vCPUs (AMD EPYC).", "r²SCAN+rVV10 single point, 40 runs: from 22 s (120 atoms, 2 k-points) to 3.0 min (200 atoms, 4 k-points) on 16 vCPUs, summing to 47 min.", "r²SCAN DFPT permittivity and Born charges with their ground state (40 atoms, 3×3×3 k-mesh, further k-points of its own for the field's response): 80 s on 16 vCPUs (Intel Xeon).", "phono3py and FourPhonon, phonon Boltzmann transport with three-phonon scattering and randomly sampled four-phonon processes, after a fit of force constants to given forces (40 atoms, 125 three-phonon q-points): 4.2 min on 16 vCPUs (AMD EPYC).", "Together these used 14 vCPU-hours."]}}